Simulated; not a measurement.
{"formula": "CrCo2GaC", "space_group": "P4/mmm", "property": "Bader charges", "method": {"name": "r²SCAN, with Bader's analysis of the density", "program": "our DFT code", "known_error": "In our tests on over 100 crystals, our DFT code's and VASP's mean charges of an element differed by 0.01 e in the median, and by about 0.3 e at most, in perchlorates, where our DFT code's match a calculation with all the electrons."}, "notes": ["A Bader charge is not an oxidation state: in a salt it's usually smaller, and in an alloy it also counts how the atoms share the space.", "Our own script averages the atoms' charges, and gives any maximum of the density on a bond between two like atoms of a non-metal or metalloid to those atoms.", "Electrons between the atoms, as in an electride, count as an atom's unless the density has a maximum there.", "The remaining notes are on the crystal's structure and ground state.", "r²SCAN puts the magnetic metals Cr, Fe and Co too low in energy beside many of their compounds, so one that has been made can seem unstable, most of all where that element is among its competing phases.", "r²SCAN can give a metal moments that are too large, or that the real one lacks, and can choose the wrong order."], "structure": {"cell": {"a": 3.768, "c": 3.817}, "sites": [["Cr", "1a", 0, 0, 0], ["Co", "2e", 0, 0.5, 0.5], ["Ga", "1c", 0.5, 0.5, 0], ["C", "1b", 0, 0, 0.5]], "relaxed_in": "r²SCAN", "starting_structure": "a calculated one from the Alexandria database"}, "values": {"mean_charges_e": {"Cr": 0.91, "Co": 0.19, "Ga": 0.08, "C": -1.38}, "mean_basin_volumes_Å3": {"Cr": 9.8, "Co": 11.0, "Ga": 14.0, "C": 8.4}}, "ground_state": {"method": "r²SCAN", "program": "our DFT code", "energy_above_hull_meV_per_atom": 90, "magnetic_order": "ferromagnetic"}, "run_times": {"this_property": ["Our DFT code, r²SCAN single point with Bader charges (5 atoms, 1,568 k-points, spin-polarised): 82 s on 4 vCPUs (Intel Xeon)."]}}